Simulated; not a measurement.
{"material": "Rh₂Sn on 4H-SiC(0001)", "family": "contacts to silicon carbide", "design": {"semiconductor": "4H-SiC", "face": "(0001)", "contact": "Rh2Sn"}, "name": "Rh₂Sn on 4H-SiC(0001)", "semiconductor": "4H-SiC", "semiconductor_face": "(0001)", "contact": "Rh2Sn", "contact_structure": "relaxed from COD 1522864", "contact_space_group": "Pnma", "spin": "none, so any magnetic order is left out", "terminating_element": null, "segregated_element": null, "method": "Periodic cells of alternating semiconductor and contact, each with two interfaces and its own orientation of the contact, which takes the strain. The learned potential PET-MAD chose each cell's endings and arrangement. Our DFT code then relaxed all but the semiconductor's middle in r²SCAN (PAW, 480 eV). A barrier joins r²SCAN's Fermi level to the bulk's HSE06 band edges through the electrostatic potential in that middle, with spin–orbit coupling in the valence edge. It is the named face's, and the interface energy is the mean of that face's and the opposite one's. The interface energy is against the bulk semiconductor and the strained contact, whose strain energy is the learned potential's, at the chemical potentials given, which are in the middle of any range that is left free, and against the pure element for any added atoms. That with no reservoir has each cell at the potentials that favour it least, of those that the two crystals allow. A relaxation has settled once its forces are under 0.12 eV/Å and the next step promises under 0.03 eV, or once they are under 0.35 eV/Å and two steps have gained under 0.03 eV.", "check_against_measurements": {"summary": "This method failed its comparison with measurements on such contacts. Against 8 published barriers of cleanly laid or reacted contacts on bare 6H-SiC, it was 0.39 eV off (root mean square), and 0.18 eV too high on average. Seven more, on oxygen-covered 3C-SiC, were 0.71 eV too low. Over all 15, the difference between two contacts was 0.51 eV off, which is worse than the 0.41 eV of predicting none, and had the right sign in only 12 of 23 pairs that differ by 0.2 eV or more. Most compounds, and interface energies, are unchecked. The calculated gaps are 0.11 to 0.14 eV under the measured ones in Hara's thesis (Kyoto University). So these values are this method's, and aren't known to be a real contact's.", "properties": {}}, "notes": ["on this polar face the barrier is rough, as the potential's slope in the semiconductor's middle is followed in a straight line to the face", "every interface is clean and at 0 K; the search lets the outer 3 to 4 Å of each crystal mix, which for a reactive metal can take up most or all of the contact, as that may be only 11 Å thick", "the search is short and can miss the lowest arrangement, and the barriers have no image lowering or band bending", "the k-mesh is shifted to leave out the zone's centre, so states at a band's very edge aren't sampled; a negative barrier means that the Fermi level lies in the band, and its size is rough", "VASP supplied the band edges' small steps from the k-mesh to the true extrema, and the spin–orbit shift", "the search could add or remove outer atoms, so the element that meets the contact needn't be the one that usually ends this face"], "electron_barrier_eV": 1.24, "hole_barrier_eV": 1.9, "hse06_band_gap_eV": 3.14, "interface_energy_J_per_m2": 0.78, "interface_energy_with_no_reservoir_J_per_m2": 1.37, "values_are": "means over the cells", "cells_without_a_result": 0, "barrier_standard_error_eV": 0.19, "barrier_standard_error_is": "from the 0.27 eV by which such a contact's cells usually scatter", "chemical_potentials_against_the_elements_eV": {"Si": -0.36, "C": -0.36, "Rh": -0.31, "Sn": -0.62}, "cells": [{"contact_face": "(011)", "contact_strains_percent": [1.5, -3.9], "area_angstrom2": 49.2, "formula": "C54Rh28Si61Sn12", "electron_barrier_eV": 1.26, "hole_barrier_eV": 1.88, "interface_energy_J_per_m2": 0.74, "rough_electron_barrier_at_the_opposite_face_eV": 1.14, "k_mesh": [6, 4, 1], "largest_force_eV_per_angstrom": 0.202, "relaxation_settled": true, "thickest_mixed_layer_angstrom": 0.4, "contact_atoms": 40, "contact_atoms_over_3.6_angstrom_from_the_semiconductors": 26, "structure_from_the_learned_potential": {"lattice_angstrom": [[0.0, 5.327, 0.0], [-9.227, 0.0, 0.0], [2.762, -1.909, 38.038]], "species": ["Rh", "Rh", "Sn", "Sn", "Rh", "Rh", "Rh", "Rh", "Rh", "Rh", "Si", "Si", "Si", "Si", "Si", "Si", "C", "C", "C", "C", "C", "C", "Si", "Si", "Si", "Si", "Si", "Si", "C", "C", "C", "C", "C", "C", "Si", "Si", "Si", "Si", "Si", "Si", "C", "C", "C", "C", "C", "C", "Si", "Si", "Si", "Si", "Si", "Si", "C", "C", "C", "C", "C", "C", "Si", "Si", "Si", "Si", "Si", "Si", "C", "C", "C", "C", "C", "C", "Si", "Si", "Si", "Si", "Si", "Si", "C", "C", "C", "C", "C", "C", "Si", "Si", "Si", "Si", "Si", "Si", "C", "C", "C", "C", "C", "C", "Si", "Si", "Si", "Si", "Si", "Si", "C", "C", "C", "C", "C", "C", "Si", "Si", "Si", "Si", "Si", "Si", "C", "C", "C", "C", "C", "C", "Si", "Si", "Si", "Si", "Si", "Si", "Rh", "Rh", "Si", "Rh", "Rh", "Sn", "Sn", "Sn", "Rh", "Sn", "Rh", "Rh", "Rh", "Rh", "Rh", "Rh", "Rh", "Sn", "Sn", "Sn", "Sn", "Rh", "Rh", "Rh", "Rh", "Rh", "Rh", "Rh", "Rh", "Sn", "Sn"], "cartesian_positions_angstrom": [[-0.486, 3.436, -15.97], [-5.099, 2.74, -15.97], [-0.896, 0.724, -15.961], [-5.56, 0.122, -15.95], [-3.086, 1.742, -13.76], [-7.71, 4.44, -13.744], [-0.02, 1.9, -13.677], [-4.624, 4.364, -13.667], [-6.131, 1.764, -13.676], [-1.494, 4.464, -13.674], [-9.2, 0.065, -12.283], [-3.084, 5.309, -12.274], [-1.603, 2.676, -12.273], [-6.162, 5.302, -12.267], [-7.658, 2.68, -12.262], [-4.583, 2.602, -12.254], [-9.221, 0.001, -10.402], [-1.55, 2.66, -10.396], [-3.08, 0.001, -10.391], [-6.156, 5.317, -10.39], [-7.686, 2.669, -10.388], [-4.61, 2.648, -10.385], [-1.538, 4.44, -9.768], [-9.229, 1.778, -9.766], [-4.614, 4.432, -9.76], [-6.154, 1.768, -9.756], [-7.691, 4.439, -9.753], [-3.076, 1.767, -9.746], [-1.537, 4.438, -7.887], [-9.229, 1.775, -7.886], [-6.152, 1.772, -7.88], [-4.614, 4.435, -7.882], [-7.691, 4.439, -7.877], [-3.076, 1.772, -7.873], [-9.229, 3.55, -7.24], [-3.074, 3.55, -7.239], [-7.691, 0.887, -7.238], [-1.536, 0.885, -7.238], [-6.152, 3.549, -7.238], [-4.614, 0.884, -7.236], [-9.228, 3.55, -5.353], [-1.537, 0.887, -5.352], [-6.152, 3.551, -5.352], [-7.69, 0.888, -5.352], [-3.075, 3.552, -5.353], [-4.614, 0.886, -5.351], [-7.69, 4.439, -4.721], [-9.228, 1.775, -4.72], [-4.614, 4.438, -4.72], [-6.152, 1.775, -4.72], [-1.537, 4.438, -4.72], [-3.076, 1.775, -4.721], [-7.69, 4.44, -2.836], [-9.227, 1.776, -2.836], [-4.614, 4.44, -2.836], [-6.152, 1.776, -2.836], [-1.538, 4.44, -2.836], [-3.076, 1.776, -2.836], [-6.152, 5.327, -2.205], [-7.69, 2.664, -2.205], [-3.076, 5.327, -2.205], [-4.614, 2.664, -2.205], [0.0, 0.0, -2.205], [-1.538, 2.664, -2.205], [-6.152, 5.327, -0.312], [-7.69, 2.664, -0.312], [-3.076, 5.327, -0.312], [-4.614, 2.664, -0.312], [0.0, 0.0, -0.312], [-1.538, 2.664, -0.312], [-7.69, 4.44, 0.312], [-9.227, 1.776, 0.312], [-4.614, 4.44, 0.312], [-6.152, 1.776, 0.312], [-1.538, 4.44, 0.312], [-3.076, 1.776, 0.312], [-7.69, 4.44, 2.199], [-9.227, 1.776, 2.199], [-4.614, 4.44, 2.199], [-6.152, 1.776, 2.199], [-1.538, 4.44, 2.199], [-3.076, 1.776, 2.199], [-9.227, 3.552, 2.83], [-1.538, 0.888, 2.83], [-6.152, 3.552, 2.83], [-7.69, 0.888, 2.83], [-3.076, 3.552, 2.83], [-4.614, 0.888, 2.83], [-9.231, 3.558, 4.726], [-1.541, 0.887, 4.732], [-6.147, 3.557, 4.727], [-7.689, 0.895, 4.726], [-3.075, 3.544, 4.733], [-4.609, 0.887, 4.733], [-7.688, 4.445, 5.333], [-9.232, 1.782, 5.337], [-4.604, 4.438, 5.352], [-6.146, 1.782, 5.339], [-1.547, 4.439, 5.351], [-3.076, 1.769, 5.369], [-7.688, 4.448, 7.226], [-0.006, 1.787, 7.231], [-6.141, 1.786, 7.236], [-1.555, 4.438, 7.247], [-4.596, 4.437, 7.25], [-3.077, 1.76, 7.284], [-7.688, 2.667, 7.817], [-0.02, 5.33, 7.831], [-6.128, 5.33, 7.837], [-1.543, 2.674, 7.88], [-4.607, 2.676, 7.892], [-3.076, 5.308, 7.943], [-0.03, 0.007, 9.703], [-6.119, 5.332, 9.711], [-7.689, 2.693, 9.723], [-1.538, 2.669, 9.796], [-4.613, 2.674, 9.815], [-3.078, 5.266, 9.86], [-7.686, 4.498, 10.252], [-9.229, 1.762, 10.299], [-6.153, 1.759, 10.306], [-3.072, 1.77, 10.362], [-1.452, 4.408, 10.572], [-4.7, 4.415, 10.606], [-7.699, 2.387, 12.016], [-3.054, 0.258, 12.118], [-7.755, 5.125, 12.452], [-0.658, 4.07, 12.896], [-5.554, 4.234, 12.987], [-5.151, 1.599, 13.188], [-0.812, 1.404, 13.296], [-3.069, 4.187, 14.396], [-7.458, 0.892, 14.465], [-7.693, 3.574, 14.626], [-2.984, 1.606, 14.737], [-0.793, 5.092, 15.673], [-5.41, 2.702, 15.696], [-5.081, 0.031, 15.845], [-0.452, 2.407, 15.873], [-2.947, 3.504, 16.954], [-7.619, 4.24, 17.119], [-7.35, 1.488, 17.129], [-2.738, 0.894, 17.211], [-0.642, 3.608, 18.303], [-5.19, 4.116, 18.236], [-0.358, 0.878, 18.429], [-5.012, 1.515, 18.438], [-2.88, 4.949, 19.528], [-7.495, 2.722, 19.526], [-7.142, 0.044, 19.683], [-2.548, 2.306, 19.685], [-5.085, 3.477, 20.791], [-0.474, 4.188, 20.863], [-0.113, 1.504, 21.024], [-4.731, 0.839, 21.025]]}, "structure_relaxed_in_r2scan": {"lattice_angstrom": [[0.0, 5.327, 0.0], [-9.227, 0.0, 0.0], [2.654, -1.908, 38.026]], "species": ["Rh", "Rh", "Sn", "Sn", "Rh", "Rh", "Rh", "Rh", "Rh", "Rh", "Si", "Si", "Si", "Si", "Si", "Si", "C", "C", "C", "C", "C", "C", "Si", "Si", "Si", "Si", "Si", "Si", "C", "C", "C", "C", "C", "C", "Si", "Si", "Si", "Si", "Si", "Si", "C", "C", "C", "C", "C", "C", "Si", "Si", "Si", "Si", "Si", "Si", "C", "C", "C", "C", "C", "C", "Si", "Si", "Si", "Si", "Si", "Si", "C", "C", "C", "C", "C", "C", "Si", "Si", "Si", "Si", "Si", "Si", "C", "C", "C", "C", "C", "C", "Si", "Si", "Si", "Si", "Si", "Si", "C", "C", "C", "C", "C", "C", "Si", "Si", "Si", "Si", "Si", "Si", "C", "C", "C", "C", "C", "C", "Si", "Si", "Si", "Si", "Si", "Si", "C", "C", "C", "C", "C", "C", "Si", "Si", "Si", "Si", "Si", "Si", "Rh", "Rh", "Si", "Rh", "Rh", "Sn", "Sn", "Sn", "Rh", "Sn", "Rh", "Rh", "Rh", "Rh", "Rh", "Rh", "Rh", "Sn", "Sn", "Sn", "Sn", "Rh", "Rh", "Rh", "Rh", "Rh", "Rh", "Rh", "Rh", "Sn", "Sn"], "cartesian_positions_angstrom": [[-0.405, 3.497, -15.99], [-5.012, 2.698, -15.979], [-0.767, 0.767, -15.923], [-5.395, 0.102, -15.93], [-3.108, 1.703, -13.745], [-7.752, 4.474, -13.739], [-0.046, 2.014, -13.67], [-4.677, 4.309, -13.637], [-6.105, 1.732, -13.677], [-1.461, 4.523, -13.668], [-9.203, 0.143, -12.29], [-3.109, 5.27, -12.275], [-1.651, 2.709, -12.278], [-6.179, 5.291, -12.255], [-7.634, 2.681, -12.277], [-4.589, 2.579, -12.224], [-9.225, 0.017, -10.402], [-1.565, 2.668, -10.392], [-3.091, 0.0, -10.384], [-6.161, 5.318, -10.375], [-7.684, 2.677, -10.388], [-4.614, 2.638, -10.358], [-1.544, 4.448, -9.782], [-9.234, 1.791, -9.783], [-4.62, 4.431, -9.762], [-6.162, 1.767, -9.755], [-7.699, 4.444, -9.762], [-3.08, 1.764, -9.744], [-1.54, 4.441, -7.885], [-9.232, 1.78, -7.886], [-6.158, 1.772, -7.869], [-4.618, 4.434, -7.873], [-7.697, 4.44, -7.874], [-3.078, 1.771, -7.864], [-9.234, 3.552, -7.246], [-3.077, 3.55, -7.244], [-7.697, 0.888, -7.244], [-1.538, 0.887, -7.244], [-6.157, 3.55, -7.242], [-4.618, 0.883, -7.239], [-9.231, 3.55, -5.351], [-1.538, 0.886, -5.349], [-6.155, 3.551, -5.348], [-7.694, 0.887, -5.349], [-3.077, 3.551, -5.349], [-4.617, 0.886, -5.346], [-7.693, 4.439, -4.725], [-9.23, 1.775, -4.724], [-4.616, 4.438, -4.724], [-6.155, 1.775, -4.724], [-1.54, 4.438, -4.724], [-3.077, 1.775, -4.725], [-7.69, 4.44, -2.836], [-9.227, 1.776, -2.836], [-4.614, 4.44, -2.836], [-6.152, 1.776, -2.836], [-1.538, 4.44, -2.836], [-3.076, 1.776, -2.836], [-6.152, 5.327, -2.205], [-7.69, 2.664, -2.205], [-3.076, 5.327, -2.205], [-4.614, 2.664, -2.205], [0.0, 0.0, -2.205], [-1.538, 2.664, -2.205], [-6.152, 5.327, -0.312], [-7.69, 2.664, -0.312], [-3.076, 5.327, -0.312], [-4.614, 2.664, -0.312], [0.0, 0.0, -0.312], [-1.538, 2.664, -0.312], [-7.69, 4.44, 0.312], [-9.227, 1.776, 0.312], [-4.614, 4.44, 0.312], [-6.152, 1.776, 0.312], [-1.538, 4.44, 0.312], [-3.076, 1.776, 0.312], [-7.69, 4.44, 2.199], [-9.227, 1.776, 2.199], [-4.614, 4.44, 2.199], [-6.152, 1.776, 2.199], [-1.538, 4.44, 2.199], [-3.076, 1.776, 2.199], [-9.227, 3.552, 2.83], [-1.538, 0.888, 2.83], [-6.152, 3.552, 2.83], [-7.69, 0.888, 2.83], [-3.076, 3.552, 2.83], [-4.614, 0.888, 2.83], [-9.23, 3.559, 4.721], [-1.54, 0.888, 4.726], [-6.147, 3.558, 4.722], [-7.688, 0.895, 4.722], [-3.075, 3.545, 4.724], [-4.611, 0.887, 4.726], [-7.688, 4.446, 5.34], [-9.231, 1.784, 5.341], [-4.603, 4.439, 5.354], [-6.146, 1.783, 5.344], [-1.547, 4.44, 5.353], [-3.076, 1.771, 5.367], [-7.688, 4.452, 7.224], [-0.005, 1.788, 7.225], [-6.142, 1.788, 7.23], [-1.552, 4.44, 7.239], [-4.596, 4.441, 7.242], [-3.077, 1.766, 7.268], [-7.689, 2.672, 7.828], [-0.022, 5.335, 7.842], [-6.127, 5.334, 7.846], [-1.543, 2.673, 7.884], [-4.606, 2.678, 7.894], [-3.074, 5.314, 7.938], [-0.03, 0.016, 9.704], [-6.118, 5.339, 9.71], [-7.688, 2.71, 9.729], [-1.538, 2.664, 9.791], [-4.613, 2.671, 9.81], [-3.074, 5.272, 9.846], [-7.691, 4.515, 10.262], [-9.222, 1.77, 10.326], [-6.158, 1.764, 10.321], [-3.073, 1.765, 10.374], [-1.454, 4.402, 10.562], [-4.693, 4.415, 10.592], [-7.684, 2.212, 12.102], [-3.057, 0.234, 12.116], [-7.717, 5.077, 12.458], [-0.659, 4.005, 12.912], [-5.547, 4.142, 13.037], [-5.176, 1.485, 13.212], [-0.846, 1.335, 13.284], [-3.063, 4.178, 14.386], [-7.547, 0.804, 14.556], [-7.703, 3.492, 14.595], [-2.998, 1.609, 14.733], [-0.852, 5.073, 15.684], [-5.441, 2.671, 15.688], [-5.056, 0.001, 15.861], [-0.436, 2.386, 15.885], [-2.964, 3.488, 16.956], [-7.604, 4.255, 17.052], [-7.338, 1.5, 17.176], [-2.742, 0.88, 17.208], [-0.628, 3.595, 18.277], [-5.202, 4.135, 18.252], [-0.362, 0.867, 18.439], [-4.982, 1.536, 18.454], [-2.88, 4.949, 19.534], [-7.494, 2.759, 19.52], [-7.118, 0.065, 19.684], [-2.52, 2.309, 19.69], [-5.054, 3.482, 20.794], [-0.428, 4.221, 20.817], [-0.136, 1.534, 21.017], [-4.747, 0.841, 21.046]]}}, {"contact_face": "(001)", "contact_strains_percent": [-3.0, -3.9], "area_angstrom2": 65.5, "formula": "C64Rh53Si73Sn24", "electron_barrier_eV": 1.21, "hole_barrier_eV": 1.92, "interface_energy_J_per_m2": 0.81, "rough_electron_barrier_at_the_opposite_face_eV": 1.14, "k_mesh": [6, 2, 1], "largest_force_eV_per_angstrom": 0.055, "relaxation_settled": true, "thickest_mixed_layer_angstrom": 0.8, "contact_atoms": 77, "contact_atoms_over_3.6_angstrom_from_the_semiconductors": 56, "structure_from_the_learned_potential": {"lattice_angstrom": [[0.0, 5.327, 0.0], [-12.303, 0.0, 0.0], [4.144, -0.891, 40.842]], "species": ["Sn", "Sn", "Sn", "Rh", "Rh", "Rh", "Rh", "Rh", "Sn", "Sn", "Sn", "Rh", "Rh", "Rh", "Rh", "Rh", "Rh", "Rh", "Rh", "Si", "Si", "Si", "Si", "Si", "Si", "Si", "Si", "C", "C", "C", "C", "C", "C", "C", "C", "Si", "Si", "Si", "Si", "Si", "Si", "Si", "Si", "C", "C", "C", "C", "C", "C", "C", "C", "Si", "Si", "Si", "Si", "Si", "Si", "Si", "Si", "C", "C", "C", "C", "C", "C", "C", "C", "Si", "Si", "Si", "Si", "Si", "Si", "Si", "Si", "C", "C", "C", "C", "C", "C", "C", "C", "Si", "Si", "Si", "Si", "Si", "Si", "Si", "Si", "C", "C", "C", "C", "C", "C", "C", "C", "Si", "Si", "Si", "Si", "Si", "Si", "Si", "Si", "C", "C", "C", "C", "C", "C", "C", "C", "Si", "Si", "Si", "Si", "Si", "Si", "Si", "Si", "C", "C", "C", "C", "C", "C", "C", "C", "Si", "Si", "Si", "Si", "Si", "Si", "Si", "Si", "C", "C", "C", "C", "C", "C", "C", "C", "Si", "Si", "Si", "Si", "Si", "Si", "Si", "Si", "Rh", "Rh", "Rh", "Rh", "Si", "Rh", "Rh", "Sn", "Sn", "Sn", "Rh", "Rh", "Rh", "Rh", "Sn", "Sn", "Sn", "Rh", "Rh", "Rh", "Rh", "Rh", "Rh", "Sn", "Sn", "Sn", "Rh", "Rh", "Rh", "Rh", "Rh", "Rh", "Sn", "Sn", "Sn", "Rh", "Rh", "Rh", "Rh", "Rh", "Rh", "Sn", "Sn", "Sn", "Rh", "Rh", "Rh", "Rh", "Rh", "Rh", "Sn", "Sn", "Sn", "Rh", "Rh", "Rh", "Rh", "Rh", "Rh"], "cartesian_positions_angstrom": [[-9.232, 2.84, -15.045], [-1.099, 2.914, -14.741], [-5.061, 2.914, -14.737], [-9.231, 0.263, -14.858], [-0.852, 0.303, -14.618], [-5.304, 0.304, -14.606], [-7.235, 2.132, -13.546], [-11.232, 2.133, -13.544], [-3.075, 0.179, -13.409], [-7.372, 4.756, -13.281], [-11.094, 4.758, -13.282], [-1.508, 0.836, -11.235], [-4.637, 0.838, -11.234], [-9.226, 3.581, -11.212], [-3.075, 3.576, -11.207], [-6.204, 3.489, -11.172], [-12.249, 3.487, -11.17], [-10.76, 0.992, -11.123], [-7.69, 0.994, -11.122], [-3.072, 1.757, -9.83], [-1.514, 4.395, -9.78], [-4.635, 4.396, -9.781], [-10.764, 4.482, -9.749], [-7.688, 4.483, -9.75], [-6.101, 1.754, -9.718], [-0.045, 1.751, -9.717], [-9.226, 1.832, -9.702], [-3.076, 1.762, -7.92], [-1.541, 4.433, -7.893], [-4.612, 4.433, -7.893], [-10.766, 4.441, -7.869], [-7.69, 4.442, -7.87], [-6.143, 1.771, -7.856], [-0.01, 1.77, -7.855], [-9.228, 1.789, -7.842], [-3.077, 3.537, -7.261], [-1.549, 0.878, -7.244], [-4.603, 0.878, -7.245], [-12.308, 3.552, -7.237], [-6.148, 3.553, -7.237], [-7.688, 0.89, -7.225], [-10.768, 0.889, -7.224], [-9.228, 3.562, -7.222], [-12.305, 3.553, -5.354], [-1.542, 0.884, -5.359], [-9.227, 3.557, -5.343], [-10.767, 0.889, -5.346], [-6.15, 3.553, -5.354], [-7.688, 0.889, -5.346], [-3.076, 3.545, -5.369], [-4.609, 0.884, -5.359], [-10.768, 4.44, -4.713], [-12.307, 1.775, -4.718], [-7.688, 4.441, -4.713], [-9.228, 1.778, -4.714], [-4.61, 4.437, -4.72], [-6.148, 1.775, -4.718], [-1.542, 4.437, -4.72], [-3.076, 1.773, -4.719], [-10.765, 4.44, -2.836], [-12.303, 1.776, -2.836], [-7.69, 4.44, -2.836], [-9.227, 1.776, -2.836], [-4.614, 4.44, -2.836], [-6.152, 1.776, -2.836], [-1.538, 4.44, -2.836], [-3.076, 1.776, -2.836], [-9.227, 5.327, -2.205], [-10.765, 2.664, -2.205], [-6.152, 5.327, -2.205], [-7.69, 2.664, -2.205], [-3.076, 5.327, -2.205], [-4.614, 2.664, -2.205], [0.0, 0.0, -2.205], [-1.538, 2.664, -2.205], [-9.227, 5.327, -0.312], [-10.765, 2.664, -0.312], [-6.152, 5.327, -0.312], [-7.69, 2.664, -0.312], [-3.076, 5.327, -0.312], [-4.614, 2.664, -0.312], [0.0, 0.0, -0.312], [-1.538, 2.664, -0.312], [-10.765, 4.44, 0.312], [-12.303, 1.776, 0.312], [-7.69, 4.44, 0.312], [-9.227, 1.776, 0.312], [-4.614, 4.44, 0.312], [-6.152, 1.776, 0.312], [-1.538, 4.44, 0.312], [-3.076, 1.776, 0.312], [-10.765, 4.44, 2.199], [-12.303, 1.776, 2.199], [-7.69, 4.44, 2.199], [-9.227, 1.776, 2.199], [-4.614, 4.44, 2.199], [-6.152, 1.776, 2.199], [-1.538, 4.44, 2.199], [-3.076, 1.776, 2.199], [-12.303, 3.552, 2.83], [-1.538, 0.888, 2.83], [-9.227, 3.552, 2.83], [-10.765, 0.888, 2.83], [-6.152, 3.552, 2.83], [-7.69, 0.888, 2.83], [-3.076, 3.552, 2.83], [-4.614, 0.888, 2.83], [-12.302, 3.555, 4.731], [-1.54, 0.892, 4.728], [-9.228, 3.547, 4.732], [-10.764, 0.888, 4.727], [-6.151, 3.556, 4.732], [-7.688, 0.889, 4.728], [-3.076, 3.555, 4.73], [-4.613, 0.89, 4.728], [-10.761, 4.443, 5.349], [-12.303, 1.776, 5.34], [-7.695, 4.442, 5.348], [-9.225, 1.768, 5.355], [-4.612, 4.444, 5.351], [-6.15, 1.779, 5.345], [-1.538, 4.445, 5.345], [-3.078, 1.779, 5.344], [-12.306, 1.774, 7.233], [-6.143, 1.78, 7.239], [-7.7, 4.441, 7.242], [-1.538, 4.447, 7.244], [-3.078, 1.781, 7.248], [-10.76, 4.445, 7.246], [-4.61, 4.448, 7.251], [-9.224, 1.759, 7.256], [-1.537, 2.67, 7.839], [-10.764, 2.669, 7.842], [-7.683, 2.668, 7.854], [-4.614, 2.677, 7.867], [-6.164, 5.325, 7.86], [-12.296, 5.323, 7.868], [-3.072, 0.01, 7.885], [-9.228, 5.308, 7.916], [-10.768, 2.666, 9.72], [-1.555, 2.681, 9.724], [-7.676, 2.658, 9.744], [-6.175, 5.323, 9.745], [-4.602, 2.7, 9.77], [-12.3, 5.326, 9.78], [-3.066, 0.03, 9.817], [-9.234, 5.27, 9.879], [-12.285, 1.778, 10.292], [-9.226, 1.792, 10.3], [-6.155, 1.757, 10.326], [-1.53, 4.46, 10.399], [-3.08, 1.804, 10.415], [-4.629, 4.502, 10.436], [-7.639, 4.389, 10.533], [-10.827, 4.387, 10.54], [-1.303, 2.7, 11.958], [-4.852, 2.62, 12.047], [-9.256, 0.548, 12.293], [-4.995, 5.28, 12.596], [-9.307, 2.956, 12.56], [-7.326, 4.016, 12.888], [-11.283, 4.032, 12.881], [-11.57, 1.349, 13.23], [-2.861, 1.129, 13.381], [-7.018, 1.424, 13.451], [-2.966, 3.87, 13.822], [-9.294, 2.102, 14.709], [-4.92, 2.008, 14.812], [-1.013, 2.1, 14.926], [-9.217, 4.692, 15.028], [-0.847, 4.664, 15.102], [-5.167, 4.571, 15.167], [-11.201, 0.693, 16.169], [-3.014, 0.527, 16.196], [-7.174, 0.669, 16.108], [-11.186, 3.346, 16.462], [-3.041, 3.221, 16.571], [-7.195, 3.318, 16.393], [-0.947, 2.018, 17.613], [-5.153, 2.002, 17.546], [-9.167, 2.055, 17.584], [-0.97, 4.748, 17.822], [-5.118, 4.734, 17.852], [-9.161, 4.799, 17.8], [-11.206, 1.203, 19.03], [-3.066, 1.245, 18.985], [-7.142, 1.222, 19.065], [-11.212, 3.941, 19.244], [-3.036, 3.984, 19.287], [-7.157, 3.962, 19.298], [-0.972, 2.674, 20.334], [-5.092, 2.72, 20.343], [-9.192, 2.666, 20.368], [-0.959, 0.009, 20.647], [-5.08, 0.06, 20.705], [-9.212, 0.001, 20.679], [-11.245, 1.28, 21.76], [-2.962, 1.313, 21.738], [-7.2, 1.308, 21.776], [-11.248, 3.865, 21.972], [-2.94, 3.899, 22.028], [-7.219, 3.897, 22.044], [-0.917, 2.078, 23.298], [-5.073, 2.047, 23.104], [-9.265, 2.079, 23.301], [-0.894, 4.686, 23.52], [-5.078, 4.634, 23.342], [-9.286, 4.685, 23.514], [-11.241, 0.678, 24.816], [-3.015, 0.569, 24.451], [-7.154, 0.566, 24.449], [-11.24, 3.337, 24.98], [-3.003, 3.211, 24.812], [-7.167, 3.208, 24.81]]}, "structure_relaxed_in_r2scan": {"lattice_angstrom": [[0.0, 5.327, 0.0], [-12.303, 0.0, 0.0], [4.167, -0.88, 40.917]], "species": ["Sn", "Sn", "Sn", "Rh", "Rh", "Rh", "Rh", "Rh", "Sn", "Sn", "Sn", "Rh", "Rh", "Rh", "Rh", "Rh", "Rh", "Rh", "Rh", "Si", "Si", "Si", "Si", "Si", "Si", "Si", "Si", "C", "C", "C", "C", "C", "C", "C", "C", "Si", "Si", "Si", "Si", "Si", "Si", "Si", "Si", "C", "C", "C", "C", "C", "C", "C", "C", "Si", "Si", "Si", "Si", "Si", "Si", "Si", "Si", "C", "C", "C", "C", "C", "C", "C", "C", "Si", "Si", "Si", "Si", "Si", "Si", "Si", "Si", "C", "C", "C", "C", "C", "C", "C", "C", "Si", "Si", "Si", "Si", "Si", "Si", "Si", "Si", "C", "C", "C", "C", "C", "C", "C", "C", "Si", "Si", "Si", "Si", "Si", "Si", "Si", "Si", "C", "C", "C", "C", "C", "C", "C", "C", "Si", "Si", "Si", "Si", "Si", "Si", "Si", "Si", "C", "C", "C", "C", "C", "C", "C", "C", "Si", "Si", "Si", "Si", "Si", "Si", "Si", "Si", "C", "C", "C", "C", "C", "C", "C", "C", "Si", "Si", "Si", "Si", "Si", "Si", "Si", "Si", "Rh", "Rh", "Rh", "Rh", "Si", "Rh", "Rh", "Sn", "Sn", "Sn", "Rh", "Rh", "Rh", "Rh", "Sn", "Sn", "Sn", "Rh", "Rh", "Rh", "Rh", "Rh", "Rh", "Sn", "Sn", "Sn", "Rh", "Rh", "Rh", "Rh", "Rh", "Rh", "Sn", "Sn", "Sn", "Rh", "Rh", "Rh", "Rh", "Rh", "Rh", "Sn", "Sn", "Sn", "Rh", "Rh", "Rh", "Rh", "Rh", "Rh", "Sn", "Sn", "Sn", "Rh", "Rh", "Rh", "Rh", "Rh", "Rh"], "cartesian_positions_angstrom": [[-9.231, 2.939, -14.947], [-1.139, 2.934, -14.815], [-5.027, 2.935, -14.816], [-9.232, 0.355, -14.758], [-0.962, 0.36, -14.698], [-5.202, 0.361, -14.692], [-7.179, 2.182, -13.576], [-11.287, 2.184, -13.582], [-3.079, -0.06, -13.339], [-7.244, 4.836, -13.29], [-11.223, 4.838, -13.293], [-1.495, 0.793, -11.239], [-4.659, 0.792, -11.24], [-9.225, 3.609, -11.224], [-3.076, 3.623, -11.153], [-6.278, 3.499, -11.144], [-12.176, 3.5, -11.145], [-10.782, 1.042, -11.148], [-7.674, 1.043, -11.146], [-3.076, 1.756, -9.84], [-1.491, 4.378, -9.76], [-4.66, 4.378, -9.759], [-10.743, 4.529, -9.753], [-7.71, 4.53, -9.752], [-6.072, 1.763, -9.718], [-0.08, 1.763, -9.719], [-9.228, 1.837, -9.726], [-3.076, 1.752, -7.911], [-1.535, 4.432, -7.874], [-4.616, 4.434, -7.874], [-10.761, 4.456, -7.868], [-7.694, 4.454, -7.868], [-6.138, 1.773, -7.85], [-0.015, 1.773, -7.851], [-9.227, 1.802, -7.853], [-3.076, 3.533, -7.271], [-1.552, 0.877, -7.246], [-4.6, 0.879, -7.245], [-12.304, 3.557, -7.245], [-6.15, 3.557, -7.244], [-7.687, 0.9, -7.238], [-10.768, 0.901, -7.238], [-9.228, 3.572, -7.233], [-12.301, 3.554, -5.349], [-1.542, 0.885, -5.349], [-9.228, 3.559, -5.343], [-10.765, 0.893, -5.346], [-6.153, 3.554, -5.349], [-7.689, 0.892, -5.346], [-3.076, 3.544, -5.362], [-4.61, 0.886, -5.349], [-10.767, 4.444, -4.722], [-12.307, 1.777, -4.725], [-7.688, 4.443, -4.722], [-9.227, 1.781, -4.722], [-4.61, 4.437, -4.728], [-6.148, 1.777, -4.725], [-1.542, 4.436, -4.728], [-3.076, 1.774, -4.724], [-10.765, 4.44, -2.836], [-12.303, 1.776, -2.836], [-7.69, 4.44, -2.836], [-9.227, 1.776, -2.836], [-4.614, 4.44, -2.836], [-6.152, 1.776, -2.836], [-1.538, 4.44, -2.836], [-3.076, 1.776, -2.836], [-9.227, 5.327, -2.205], [-10.765, 2.664, -2.205], [-6.152, 5.327, -2.205], [-7.69, 2.664, -2.205], [-3.076, 5.327, -2.205], [-4.614, 2.664, -2.205], [0.0, 0.0, -2.205], [-1.538, 2.664, -2.205], [-9.227, 5.327, -0.312], [-10.765, 2.664, -0.312], [-6.152, 5.327, -0.312], [-7.69, 2.664, -0.312], [-3.076, 5.327, -0.312], [-4.614, 2.664, -0.312], [0.0, 0.0, -0.312], [-1.538, 2.664, -0.312], [-10.765, 4.44, 0.312], [-12.303, 1.776, 0.312], [-7.69, 4.44, 0.312], [-9.227, 1.776, 0.312], [-4.614, 4.44, 0.312], [-6.152, 1.776, 0.312], [-1.538, 4.44, 0.312], [-3.076, 1.776, 0.312], [-10.765, 4.44, 2.199], [-12.303, 1.776, 2.199], [-7.69, 4.44, 2.199], [-9.227, 1.776, 2.199], [-4.614, 4.44, 2.199], [-6.152, 1.776, 2.199], [-1.538, 4.44, 2.199], [-3.076, 1.776, 2.199], [-12.303, 3.552, 2.83], [-1.538, 0.888, 2.83], [-9.227, 3.552, 2.83], [-10.765, 0.888, 2.83], [-6.152, 3.552, 2.83], [-7.69, 0.888, 2.83], [-3.076, 3.552, 2.83], [-4.614, 0.888, 2.83], [-12.305, 3.549, 4.724], [-1.541, 0.889, 4.722], [-9.23, 3.544, 4.727], [-10.765, 0.883, 4.725], [-6.153, 3.551, 4.725], [-7.69, 0.882, 4.726], [-3.077, 3.553, 4.724], [-4.615, 0.889, 4.723], [-10.766, 4.434, 5.353], [-12.303, 1.772, 5.346], [-7.695, 4.433, 5.354], [-9.226, 1.765, 5.359], [-4.616, 4.442, 5.35], [-6.153, 1.775, 5.351], [-1.539, 4.441, 5.346], [-3.079, 1.777, 5.348], [-12.306, 1.771, 7.234], [-6.15, 1.775, 7.238], [-7.697, 4.429, 7.242], [-1.542, 4.442, 7.236], [-3.08, 1.783, 7.24], [-10.768, 4.431, 7.243], [-4.615, 4.446, 7.24], [-9.226, 1.754, 7.252], [-1.538, 2.666, 7.852], [-10.762, 2.656, 7.869], [-7.689, 2.655, 7.88], [-4.619, 2.676, 7.868], [-6.165, 5.323, 7.869], [-12.302, 5.32, 7.871], [-3.077, 0.008, 7.878], [-9.232, 5.297, 7.905], [-10.759, 2.639, 9.756], [-1.54, 2.667, 9.726], [-7.684, 2.633, 9.779], [-6.175, 5.317, 9.749], [-4.606, 2.694, 9.749], [-12.307, 5.317, 9.775], [-3.072, 0.019, 9.79], [-9.239, 5.245, 9.826], [-12.293, 1.761, 10.323], [-9.225, 1.73, 10.348], [-6.137, 1.75, 10.36], [-1.542, 4.452, 10.375], [-3.088, 1.79, 10.4], [-4.629, 4.496, 10.445], [-7.652, 4.391, 10.526], [-10.825, 4.387, 10.534], [-1.414, 2.714, 11.938], [-4.764, 2.652, 12.041], [-9.24, 0.67, 12.405], [-4.966, 5.325, 12.612], [-9.325, 3.063, 12.769], [-7.314, 4.085, 12.863], [-11.337, 4.09, 12.857], [-11.576, 1.411, 13.212], [-2.898, 1.204, 13.524], [-6.999, 1.504, 13.459], [-2.969, 3.922, 13.904], [-9.238, 2.115, 14.89], [-4.987, 2.075, 14.899], [-0.944, 2.173, 14.931], [-9.194, 4.716, 15.167], [-0.823, 4.728, 15.189], [-5.157, 4.653, 15.226], [-11.184, 0.731, 16.277], [-2.976, 0.582, 16.226], [-7.152, 0.708, 16.217], [-11.166, 3.394, 16.576], [-3.02, 3.282, 16.626], [-7.162, 3.377, 16.526], [-0.937, 2.047, 17.634], [-5.104, 2.048, 17.608], [-9.15, 2.107, 17.684], [-0.96, 4.784, 17.928], [-5.084, 4.798, 17.92], [-9.146, 4.857, 17.938], [-11.209, 1.232, 19.112], [-3.029, 1.244, 19.056], [-7.108, 1.225, 19.119], [-11.21, 3.971, 19.34], [-3.026, 3.98, 19.355], [-7.107, 3.967, 19.36], [-0.967, 2.695, 20.404], [-5.066, 2.695, 20.418], [-9.162, 2.698, 20.421], [-0.959, 0.029, 20.749], [-5.056, 0.038, 20.771], [-9.178, 0.032, 20.765], [-11.223, 1.306, 21.827], [-2.992, 1.318, 21.802], [-7.129, 1.319, 21.825], [-11.217, 3.891, 22.059], [-2.988, 3.901, 22.086], [-7.14, 3.91, 22.089], [-0.942, 2.152, 23.287], [-5.057, 2.109, 23.24], [-9.192, 2.142, 23.29], [-0.938, 4.73, 23.538], [-5.061, 4.69, 23.51], [-9.195, 4.724, 23.542], [-11.22, 0.716, 24.628], [-2.997, 0.654, 24.529], [-7.128, 0.649, 24.531], [-11.22, 3.361, 24.951], [-2.987, 3.277, 24.917], [-7.142, 3.272, 24.917]]}}], "notes_on_the_results": {"notes": ["the search could add or remove atoms at the chemical potentials given, as if from a reservoir, and the interface energy includes what that gained; had the two crystals been their only source, with pure elements left over, the same cells would give 1.37 J/m², or less if those elements reacted in turn"]}, "run_times": ["structure search with the learned potential PET-MAD, 2 runs (155 to 214 atoms): 1,152 to 1,162 s each on 16 vCPUs (AMD EPYC).", "r²SCAN relaxation in our DFT code, 2 runs (155 to 214 atoms): 817 to 1,364 s each on 16 vCPUs (AMD EPYC, Intel Xeon).", "r²SCAN single point in our DFT code (155 atoms): 776 s on 16 vCPUs (AMD EPYC).", "r²SCAN single point in our DFT code (214 atoms): 228 s on 16 vCPUs (AMD EPYC)."]}